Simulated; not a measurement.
{"formula": "Hf3Rh5", "space_group": "Cmmm", "property": "plasma frequency and Fermi velocity", "method": {"name": "r²SCAN", "program": "The DFT code and BoltzTraP2 26.3.1", "known_error": "In our tests on 28 metals, its plasma frequencies missed the measured ones by 13% in the median and were mostly too high, most of all in the magnets Fe and FeSn, at 1.7 and 2.6 times the measured."}, "notes": ["BoltzTraP2 interpolated the bands from 275 irreducible k-points. The sums over the Fermi surface are at 300 K, without spin–orbit coupling. The plasma frequency is Drude's, unscreened. All electrons are taken to have one mean free path λ, which isn't calculated. Correlations that make electrons heavier are left out."], "values": {"plasma_frequency_eV": 3.39, "rms_fermi_velocity_1e5_m_per_s": 4.01, "resistivity_times_mean_free_path_1e-16_ohm_m2": 19.0, "lowest_plasma_frequency_eV": 3.26, "highest_plasma_frequency_eV": 3.55, "resistivity_times_mean_free_path_along_best_axis_1e-16_ohm_m2": 17.4, "resistivity_times_mean_free_path_along_worst_axis_1e-16_ohm_m2": 20.4}, "structure": {"cell": {"a": 7.179, "b": 8.466, "c": 4.243}, "sites": [["Hf", "2a", 0, 0, 0], ["Hf", "4j", 0, 0.2931, 0.5], ["Rh", "2b", 0.5, 0, 0], ["Rh", "4e", 0.25, 0.25, 0], ["Rh", "4h", 0.2146, 0, 0.5]], "relaxed_in": "r²SCAN", "starting_structure": "a calculated one from the Alexandria database"}, "ground_state": {"method": "r²SCAN", "program": "dft", "energy_above_hull_meV_per_atom": 8, "magnetic_order": "none"}, "notes_on_the_results": {"notes": ["The plasma frequency is 3.55 eV along b, 3.37 along a and 3.26 along c, with a root mean square of 3.39. On their own k-mesh, these sums have 0.44 states per eV and atom at the Fermi level.", "The resistivity times λ is 17.4 × 10⁻¹⁶ Ω m² along b, 19.4 along a and 20.4 along c, with a harmonic mean of 19.0.", "The remaining notes are on the crystal's structure and ground state.", "The crystal lies 8 meV per atom above another structure of this formula, a measured one (COD 1523697) in space group Pbam."]}, "run_times": {"this_property": ["r²SCAN single point with band energies (8 atoms, 336 k-points, bands at 112 k-points): 30 s on 4 vCPUs (Intel Xeon).", "r²SCAN single point with band energies, 2 runs (8 atoms, 336 k-points): 9 s (bands at 320 k-points) and 11 s (bands at 275 k-points) on 16 vCPUs (AMD EPYC).", "BoltzTraP2, band interpolation and Boltzmann transport, 2 runs (8 atoms, 7 bands): 3 s (275 irreducible k-points) and 4 s (112 irreducible k-points) on 4 vCPUs (AMD EPYC).", "Together these used 7.8 vCPU-minutes."]}}